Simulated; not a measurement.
{"series": "surface segregation, as the face changes (dopant: S; its sublattice: anion sites; crystal: InN; cover: none)", "what_changes": "the face", "about": "These values are gathered from the members' own records, and the series may have further members that aren't given here. A pair of members is compared in the methods that have both. The methods disagree on it if two put it in opposite orders, each by more than any stated margin, and it's otherwise too close to tell if one is within that margin. Signs are counted likewise. A percentage is null where the mean size is within the margin. Agreement between methods doesn't show that they're right.", "quantities": [{"quantity": "the segregation energy from a deep layer to the lowest site in the outermost layer of the atoms that it replaces, with any cover left in place, in eV", "methods_and_checks": ["Plane-wave PAW DFT on slabs in the DFT code, with no zero-point terms. The structures were relaxed with r²SCAN+rVV10, and any other method is a single point on those. This sort of step missed our check against measurements. Against 6 measured segregation enthalpies on Si(001) and Ge(001), r²SCAN+rVV10 was off by 0.29 eV on average (53% of their mean size), and too low in 4. On the same structures the error was 0.30 eV (53%) in HSE06-D3(BJ), 0.26 eV (47%) in rev-vdW-DF2, 0.28 eV (51%) in RPBE. Of 9 differences over 0.3 eV between those cases, r²SCAN+rVV10 had the right sign in 8, and was off by 0.39 eV (72%) on average. The references are all one laboratory's, from growth that may not have reached equilibrium, and no compound was checked. RPBE has no dispersion term, so can put a state that dispersion binds, as it does a large adsorbed molecule, far too high. The methods' agreement is therefore also counted without it. "], "members": [{"member": "(0001)-2×2 with metal adatoms", "note": "Its own record lists a doubt.", "r²SCAN+rVV10": -1.15, "HSE06-D3(BJ)": -1.21, "rev-vdW-DF2": -1.06, "RPBE": -1.04}, {"member": "(10-10)", "note": "Its own record lists a doubt. The program warned of one of its states in HSE06-D3(BJ).", "r²SCAN+rVV10": -1.56, "HSE06-D3(BJ)": -1.52, "rev-vdW-DF2": -1.49, "RPBE": -1.52}], "agreement": {"margin": 0.03, "all methods but RPBE": {"on_each_member's_sign": {"agree": 2, "disagree": 0}, "on_each_pair's_order": {"agree": 1, "disagree": 0}}, "all methods": {"on_each_member's_sign": {"agree": 2, "disagree": 0}, "on_each_pair's_order": {"agree": 1, "disagree": 0}}, "HSE06-D3(BJ) against r²SCAN+rVV10": {"on_each_member's_sign": {"agree": 2, "disagree": 0}, "on_each_pair's_order": {"agree": 1, "disagree": 0}, "mean_difference": -0.01, "mean_absolute_difference_as_percent_of_the_mean_size": 3.7, "mean_absolute_difference_in_changes_between_members_as_percent_of_their_mean_size": 24.4}, "rev-vdW-DF2 against r²SCAN+rVV10": {"on_each_member's_sign": {"agree": 2, "disagree": 0}, "on_each_pair's_order": {"agree": 1, "disagree": 0}, "mean_difference": 0.08, "mean_absolute_difference_as_percent_of_the_mean_size": 5.9, "mean_absolute_difference_in_changes_between_members_as_percent_of_their_mean_size": 4.9}, "RPBE against r²SCAN+rVV10": {"on_each_member's_sign": {"agree": 2, "disagree": 0}, "on_each_pair's_order": {"agree": 1, "disagree": 0}, "mean_difference": 0.075, "mean_absolute_difference_as_percent_of_the_mean_size": 5.5, "mean_absolute_difference_in_changes_between_members_as_percent_of_their_mean_size": 17.1}}}, {"quantity": "the segregation energy from a deep layer to the lowest site in the second outermost layer of the atoms that it replaces, with any cover left in place, in eV", "methods_and_checks": ["Plane-wave PAW DFT on slabs in the DFT code, with no zero-point terms. The structures were relaxed with r²SCAN+rVV10, and any other method is a single point on those. This sort of step missed our check against measurements. Against 6 measured segregation enthalpies on Si(001) and Ge(001), r²SCAN+rVV10 was off by 0.29 eV on average (53% of their mean size), and too low in 4. On the same structures the error was 0.30 eV (53%) in HSE06-D3(BJ), 0.26 eV (47%) in rev-vdW-DF2, 0.28 eV (51%) in RPBE. Of 9 differences over 0.3 eV between those cases, r²SCAN+rVV10 had the right sign in 8, and was off by 0.39 eV (72%) on average. The references are all one laboratory's, from growth that may not have reached equilibrium, and no compound was checked. RPBE has no dispersion term, so can put a state that dispersion binds, as it does a large adsorbed molecule, far too high. The methods' agreement is therefore also counted without it. "], "members": [{"member": "(0001)-2×2 with metal adatoms", "note": "Its own record lists a doubt.", "r²SCAN+rVV10": -0.3, "HSE06-D3(BJ)": -0.34, "rev-vdW-DF2": -0.25, "RPBE": -0.23}, {"member": "(10-10)", "note": "Its own record lists a doubt. On a finer k-mesh, r²SCAN+rVV10 gives 0.23 eV. The program warned of one of its states in HSE06-D3(BJ).", "r²SCAN+rVV10": 0.08, "HSE06-D3(BJ)": 0.15, "rev-vdW-DF2": 0.13, "RPBE": 0.11}], "agreement": {"margin": 0.03, "all methods but RPBE": {"on_each_member's_sign": {"agree": 2, "disagree": 0}, "on_each_pair's_order": {"agree": 1, "disagree": 0}}, "all methods": {"on_each_member's_sign": {"agree": 2, "disagree": 0}, "on_each_pair's_order": {"agree": 1, "disagree": 0}}, "HSE06-D3(BJ) against r²SCAN+rVV10": {"on_each_member's_sign": {"agree": 2, "disagree": 0}, "on_each_pair's_order": {"agree": 1, "disagree": 0}, "mean_difference": 0.015, "mean_absolute_difference_as_percent_of_the_mean_size": 28.9, "mean_absolute_difference_in_changes_between_members_as_percent_of_their_mean_size": 28.9}, "rev-vdW-DF2 against r²SCAN+rVV10": {"on_each_member's_sign": {"agree": 2, "disagree": 0}, "on_each_pair's_order": {"agree": 1, "disagree": 0}, "mean_difference": 0.05, "mean_absolute_difference_as_percent_of_the_mean_size": 26.3, "mean_absolute_difference_in_changes_between_members_as_percent_of_their_mean_size": 0.0}, "RPBE against r²SCAN+rVV10": {"on_each_member's_sign": {"agree": 2, "disagree": 0}, "on_each_pair's_order": {"agree": 1, "disagree": 0}, "mean_difference": 0.05, "mean_absolute_difference_as_percent_of_the_mean_size": 26.3, "mean_absolute_difference_in_changes_between_members_as_percent_of_their_mean_size": 10.5}}}]}